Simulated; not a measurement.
{"material": "bilayer GaSiTe₃", "family": "van der Waals bilayers", "design": {"layer": "GaSiTe3"}, "joint": "bilayer GaSiTe₃", "method": "Two layers in vacuum, at 0 K, with their atoms and lattice relaxed in r²SCAN+rVV10 (PAW, 500 eV, and 700 eV for the lattice). They are also pressed up to 1.2 Å closer and relaxed again, and the lower minimum is kept. Stiffnesses are those between the layers' centres of mass, with each plane of atoms free to move as a whole, and that for shear is the mean of two directions. The parted layers keep the joint's lattice. Where a crystal has two unlike gaps that alternate, only one is calculated. Band gaps are found on a k-mesh, where any spin–orbit shift is r²SCAN's, and any shift to HSE06 is interpolated from a mesh that may be coarser. Energies and forces have no spin–orbit coupling or dipole correction. No other stacking, magnetic order or charge-density wave is sought.", "check_against_measurements": {"summary": "Against the shear modes of few-layer graphene, hBN and 18 stacks of chalcogenides, measured by Raman scattering or pump and probe, the mean shear stiffness was 38% off in a change between two of them, and it met the check's bar only without Bi₂Te₃ (Zhao et al., 2014), which had been set aside beforehand. It was too low in every case, and by 26 to 62% in the tellurides, among them MnBi₂Te₄ (Bartram et al., 2022), the only magnet or ternary, and one crystal's softer direction was threefold off (Froehlicher et al., 2017). Against breathing modes the normal stiffness was too low in 17 of 20 crystals, and most of its error is from Bi₂Te₃ and MnBi₂Te₄, whose measurements others contradict. The gap was 0.15 Å wider on average than 26 bulk crystals' (Crystallography Open Database), or 0.08 Å without the four whose outermost atoms are pnictogens. The work of separation missed its bar, and at 0.19 J/m² off in a change did no better than predicting none.", "properties": {"shear stiffness": {"bar": "met", "least_change_taken_as_resolved": "40%"}, "normal stiffness": {"bar": "missed, with an error in a change of 76% on all 20 crystals, against a bar of 28%, and 104% for predicting no change", "least_change_taken_as_resolved": "80%"}, "gap between the layers": {"bar": "missed, with an error in a change of 0.33 Å, against a bar of 0.15, and 0.64 for predicting no change", "least_change_taken_as_resolved": "0.35 Å"}}, "failed": {"work of separation": "an error in a change of 0.19 J/m², against a bar of 0.10 and 0.19 for predicting no change"}}, "start": "The layers began as they lie in a library's structure of the crystal, which a learned potential had relaxed. The library doesn't list that structure as measured. Their gap began at 3.91 Å. Once relaxed, they were pressed 1.2 Å closer and relaxed again, which led to the same energy, within 0.002 J/m².", "spins": "The calculation has no spin polarisation.", "k_mesh": [9, 9], "values": {"normal_stiffness_GPa_per_nm": 42.5, "breathing_mode_per_cm": 24.8, "breathing_mode_share_of_rigid_motion": 1.0, "shear_stiffness_GPa_per_nm": 11.3, "shear_modes_per_cm": [12.8, 12.8], "gap_between_outermost_nuclei_angstrom": 3.527, "nearest_atoms": "Te–Te", "nearest_distance_angstrom": 4.08, "work_of_separation_J_per_m2": 0.272, "rigid_pull_angstrom_and_J_per_m2": [[-0.3605, 0.0384], [-0.1805, 0.0083], [-0.0005, 0.0], [0.1795, 0.006], [0.3595, 0.0208], [0.5395, 0.0402], [0.7195, 0.0616], [0.8995, 0.0832], [1.0795, 0.1037]], "one_layer_as_it_lies_in_the_joint": {"method": "HSE06 plus r²SCAN's spin–orbit shift", "band_gap_eV": 0.9}, "bilayer": {"method": "HSE06 plus r²SCAN's spin–orbit shift", "band_gap_eV": 0.72}}, "structure_before_relaxing": {"lattice_angstrom": [[6.9937, 0.0, 0.0], [-3.4969, 6.0567, 0.0], [0.0, 0.0, 25.92]], "symbols": ["Ga", "Te", "Te", "Te", "Te", "Te", "Te", "Si", "Ga", "Si", "Ga", "Te", "Te", "Te", "Te", "Te", "Te", "Si", "Ga", "Si"], "positions_angstrom": [[3.497, 2.019, 9.191], [2.276, 3.942, 7.38], [2.442, 0.0, 7.38], [-1.221, 2.115, 7.38], [1.221, 2.115, 11.003], [-2.276, 3.942, 11.003], [4.552, 0.0, 11.003], [0.0, 0.0, 8.031], [0.0, 4.038, 9.191], [0.0, 0.0, 10.351], [3.497, 2.019, 16.729], [2.276, 3.942, 14.917], [2.442, 0.0, 14.917], [-1.221, 2.115, 14.917], [1.221, 2.115, 18.54], [-2.276, 3.942, 18.54], [4.552, 0.0, 18.54], [0.0, 0.0, 15.569], [0.0, 4.038, 16.729], [0.0, 0.0, 17.889]], "layer": [0, 0, 0, 0, 0, 0, 0, 0, 0, 0, 1, 1, 1, 1, 1, 1, 1, 1, 1, 1]}, "structure": {"lattice_angstrom": [[6.8826, 0.0, 0.0], [-3.4413, 5.9605, 0.0], [0.0, 0.0, 25.92]], "symbols": ["Ga", "Te", "Te", "Te", "Te", "Te", "Te", "Si", "Ga", "Si", "Ga", "Te", "Te", "Te", "Te", "Te", "Te", "Si", "Ga", "Si"], "positions_angstrom": [[3.441, 1.987, 9.401], [2.229, 3.861, 7.613], [2.424, 0.0, 7.613], [-1.212, 2.099, 7.613], [1.21, 2.096, 11.197], [-2.231, 3.865, 11.197], [4.462, 0.0, 11.197], [0.0, 0.0, 8.253], [0.0, 3.974, 9.401], [0.0, 0.0, 10.551], [3.441, 1.987, 16.519], [2.231, 3.865, 14.724], [2.42, 0.0, 14.724], [-1.21, 2.096, 14.724], [1.212, 2.099, 18.308], [-2.229, 3.861, 18.308], [4.458, 0.0, 18.308], [0.0, 0.0, 15.369], [0.0, 3.974, 16.519], [0.0, 0.0, 17.667]], "layer": [0, 0, 0, 0, 0, 0, 0, 0, 0, 0, 1, 1, 1, 1, 1, 1, 1, 1, 1, 1]}, "run_times": ["r²SCAN+rVV10 relaxation of the lattice in the DFT code, 2 runs (20 atoms): 191 to 285 s each on 16 vCPUs (AMD EPYC, Intel Xeon).", "r²SCAN+rVV10 relaxation, 3 runs (10 to 20 atoms): 11 to 63 s each on 16 vCPUs (AMD EPYC, Intel Xeon).", "r²SCAN+rVV10 single points, 9 runs (20 atoms): 141 to 868 s each on 16 vCPUs (AMD EPYC, Intel Xeon).", "r²SCAN+rVV10 band edges, 4 runs (10 to 20 atoms): 8 to 13 s each on 16 vCPUs (AMD EPYC).", "r²SCAN spin–orbit band edges (10 atoms): 92 s on 16 vCPUs (AMD EPYC).", "HSE06 band edges, 2 runs (10 to 20 atoms): 35 to 175 s each on 16 vCPUs (AMD EPYC).", "r²SCAN spin–orbit band edges (20 atoms): 132 s on 60 vCPUs (Intel Xeon)."]}